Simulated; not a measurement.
{"formula": "Sr2MgWO6", "space_group": "I4/m", "property": "surface energy and band edges", "of": {"face": "(1 0 0)", "termination": "O, with O at 0.39 Å beneath it as cut"}, "method": {"name": "r²SCAN on a slab, with HSE06 for the band edges that are marked so", "program": "dft", "known_error": "In our tests on ten faces, ionisation energies were on average 0.4 eV off in HSE06 and 0.8 in r²SCAN, and up to 1.1 and 1.7 too low (MgO), and seven faces' affinities 0.3 and 0.4 eV off on average, and up to 0.9 and 1.2; the surface energy is untested."}, "notes": ["The band edges are the crystal's own, and leave out the face's states in the gap.", "The cut isn't flat, but goes round some atoms.", "The cut breaks 27.0 Sr–O (2.61 to 3.01 Å) and 9.0 Mg–O (2.06 Å) bonds per nm², for the two new faces together.", "The slab is bare and stoichiometric. A learned potential (PET-OMat) chose its cut and starting positions, from which r²SCAN relaxed it, with its middle held. A reconstruction may have been missed.", "The values leave out spin–orbit coupling.", "The remaining notes are on the crystal's structure and ground state.", "In a wide-gap oxide of Ti, V, Nb, Ta, Mo or W, the gap in r²SCAN is typically 0 to 15% below the measured edge of absorption, by our tests."], "caution": "Some of these results are doubtful; see the notes after them.", "structure": {"cell": {"a": 5.57, "c": 7.971}, "sites": [["Sr", "4d", 0, 0.5, 0.25], ["Mg", "2a", 0, 0, 0], ["W", "2b", 0, 0, 0.5], ["O", "4e", 0, 0, 0.259], ["O", "8h", 0.2238, 0.2946, 0]], "relaxed_in": "r²SCAN", "starting_structure": "a calculated one from the Materials Project", "slab": {"atoms": 60, "thickness_A": 16.7, "surface_cell": {"a": 5.57, "b": 7.97, "gamma": 90.0}}}, "values": {"surface_energy_J_per_m2": 1.26, "ionisation_energy_eV": 6.56, "electron_affinity_eV": 3.11, "ionisation_energy_hse06_eV": 7.29, "electron_affinity_hse06_eV": 2.81, "gap_at_face_eV": 2.93, "filled_surface_states_above_valence_top_eV": 0.52, "tensile_surface_stress_averaged_over_directions_N_per_m": 0.3, "outer_atoms_move_out_from_slab_middle_A": {"O": -0.19}}, "ground_state": {"method": "r²SCAN", "program": "dft", "energy_above_hull_meV_per_atom": 0, "magnetic_order": "none"}, "notes_on_the_results": {"notes": ["The surface stress isn't converged with thickness: a thinner slab gives -0.1 N/m."]}, "run_times": {"this_property": ["The learned potential PET-OMat, first guess at the structure, which DFT may not use (10 atoms): 9 s on 4 vCPUs (Intel Xeon).", "The learned potential PET-OMat, screening and relaxations of candidate slabs, 3 runs (at most 128 atoms): from 61 s (1 face) to 12 min (12 faces) on 16 vCPUs, summing to 16 min.", "r²SCAN relaxation in a fixed cell, 8 runs (cell with vacuum): from 12 s (30 atoms, 9 k-points, 6 steps) to 59 s (100 atoms, 6 k-points, 8 steps) on 16 vCPUs (AMD EPYC), summing to 3.5 min.", "r²SCAN single point, 9 runs: from 5 s (20 atoms, 72 k-points) to 62 s (100 atoms, 12 k-points, cell with vacuum) on 16 vCPUs (AMD EPYC), summing to 3.7 min.", "r²SCAN single point, 7 runs: from 5 s (10 atoms, 108 k-points) to 39 s (30 atoms, 16 k-points, cell with vacuum) on 4 vCPUs (AMD EPYC), summing to 2.6 min.", "r²SCAN single point with band energies, 4 runs (cell with vacuum): from 36 s (50 atoms, 16 k-points, bands at 20 k-points) to 1.9 min (100 atoms, 12 k-points, bands at 22 k-points) on 16 vCPUs (AMD EPYC), summing to 5.1 min.", "r²SCAN single point with band energies (10 atoms, 4×4×4 k-mesh, bands at 1 k-point): 7 s on 4 vCPUs (AMD EPYC).", "HSE06 single point with band energies (10 atoms, 4×4×4 k-mesh, bands at 5 k-points): 10 s on 16 vCPUs (AMD EPYC 9R45).", "HSE06 single point, 4 runs (cell with vacuum): from 1.9 min (30 atoms, 9 k-points) to 28 min (60 atoms, 6 k-points) on 16 vCPUs (AMD EPYC), summing to 39 min.", "Together these used 18 vCPU-hours.", "These runs were for 4 cuts of its faces together."]}}